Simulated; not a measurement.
{"formula": "La3Cu2Au", "space_group": "P-3m1", "property": "plasma frequency and Fermi velocity", "method": {"name": "r²SCAN", "program": "The DFT code and BoltzTraP2 26.3.1", "known_error": "In our tests on 28 metals, its plasma frequencies missed the measured ones by 13% in the median and were mostly too high, most of all in the magnets Fe and FeSn, at 1.7 and 2.6 times the measured."}, "notes": ["BoltzTraP2 interpolated the bands from 1117 irreducible k-points. The sums over the Fermi surface are at 300 K, without spin–orbit coupling. The plasma frequency is Drude's, unscreened. All electrons are taken to have one mean free path λ, which isn't calculated. Correlations that make electrons heavier are left out."], "structure": {"cell": {"a": 5.216, "c": 6.453}, "sites": [["La", "1a", 0, 0, 0], ["La", "2d", "1/3", "2/3", 0.328], ["Cu", "2d", "1/3", "2/3", 0.8524], ["Au", "1b", 0, 0, 0.5]], "relaxed_in": "r²SCAN", "starting_structure": "a calculated one from the Alexandria database"}, "values": {"plasma_frequency_eV": 4.91, "rms_fermi_velocity_1e5_m_per_s": 5.71, "resistivity_times_mean_free_path_1e-16_ohm_m2": 11.9, "lowest_plasma_frequency_eV": 4.87, "highest_plasma_frequency_eV": 4.99, "resistivity_times_mean_free_path_along_best_axis_1e-16_ohm_m2": 11.7, "resistivity_times_mean_free_path_along_worst_axis_1e-16_ohm_m2": 12.0}, "ground_state": {"method": "r²SCAN", "program": "dft", "energy_above_hull_meV_per_atom": 63, "magnetic_order": "none"}, "notes_on_the_results": {"notes": ["The plasma frequency is 4.87 eV in the ab plane and 4.99 along c, with a root mean square of 4.91. On their own k-mesh, these sums have 0.72 states per eV and atom at the Fermi level.", "The resistivity times λ is 12.0 × 10⁻¹⁶ Ω m² in the ab plane and 11.7 along c, with a harmonic mean of 11.9."]}, "run_times": {"this_property": ["r²SCAN single point with band energies, 2 runs (6 atoms, 288 k-points): 14 s (bands at 60 k-points) and 15 s (bands at 182 k-points) on 4 vCPUs (AMD EPYC).", "r²SCAN single point with band energies, 5 runs (6 atoms, 288 k-points): from 10 s (bands at 320 k-points) to 31 s (bands at 1,117 k-points) on 16 vCPUs (AMD EPYC), summing to 79 s.", "BoltzTraP2, band interpolation and Boltzmann transport, 4 runs (6 atoms, 6 bands): from 5 s (60 irreducible k-points) to 11 s (1,117 irreducible k-points) on 4 vCPUs (AMD EPYC), summing to 27 s.", "Together these used 25 vCPU-minutes."]}}